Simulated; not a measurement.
{"formula": "CoAuGe2", "space_group": "R-3m", "property": "altermagnetism and spin splitting", "method": {"name": "r²SCAN", "program": "dft", "known_error": "Its classing of a given order agreed with a second analysis for all 137 antiferromagnets in our tests, so it is as sure as the calculated order and structure."}, "notes": ["The values leave out spin–orbit coupling.", "The remaining notes are on the crystal's structure and ground state.", "r²SCAN puts the magnetic metals Cr, Fe and Co too low in energy beside many of their compounds, so one that has been made can seem unstable, most of all where that element is among its competing phases.", "r²SCAN can give a metal moments that are too large, or that the real one lacks, and can choose the wrong order."], "values": {"is_altermagnet": false, "largest_spin_moment_within_a_sphere_μB": 1.04}, "structure": {"cell": {"a": 2.974, "c": 25.179}, "sites": [["Co", "3a", 0, 0, 0], ["Au", "3b", 0, 0, 0.5], ["Ge", "6c", 0, 0, 0.4008]], "relaxed_in": "r²SCAN", "starting_structure": "a calculated one from the Alexandria database"}, "ground_state": {"method": "r²SCAN", "program": "dft", "energy_above_hull_meV_per_atom": 144, "magnetic_order": "antiferromagnetic"}, "notes_on_the_results": {"notes": ["In the calculated order, spins are parallel out to 7.87 Å, and opposed in all of the Co–Co pairs at 8.57 Å and in none at 8.92 Å. The real crystal's pattern can be another.", "It isn't an altermagnet, since a translation takes one spin's atoms to the other's, which makes the two spins' bands the same at every k-point. None of the orders that were searched is one."]}}